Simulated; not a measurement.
{"title": "The residual resistivity of CoSi (B20) with C between the sites, 12.0 for each 100 of all its sites", "composition, at.%": {"Co": 44.7, "Si": 44.7, "C": 10.7}, "the perfect crystal": "CoSi (B20), P2_13 (198)", "series": ["The residual resistivity of CoSi (B20) with C between the sites", "The residual resistivity of CoSi (B20) with defects, about 12 for each 100 of all the crystal's sites", "The residual resistivity of conductors with C between the sites, about 12 for each 100 of all the crystal's sites"], "method": "The Kubo–Greenwood formula, summed by our own script on the levels and velocities of plane-wave PAW DFT in VASP 6.6.1, in PBEsol, r²SCAN and LDA, all on structures that PBEsol relaxed at 520 eV on 2×2×2 k-points. Each method has one self-consistent run on each cell, on 8 other inequivalent k-points, at 400 eV, with a Gaussian smearing of 0.1 eV and the PBE PAW datasets C, Si and Co. The moments are collinear and began parallel, but were free to turn over, and no other magnetic order was tried. Each spin's resistivity is fitted alone, and the two are combined in parallel, as if no spin flipped. PBEsol comes first, since r²SCAN tends to overestimate metals' moments. Since weak moments are easily lost, each run's charge first settled without spin, and moments of 0.8 μB on each Co then had 20 steps of plain mixing, before Pulay's. The atoms' relaxation lacked that care, and may have had smaller moments or none. The perfect crystal was run without spin. A periodic cell conducts perfectly by itself, so each one's conductivity, as a mean over directions, was summed with an added scattering rate η of 0.1 to 0.5 eV (a Lorentzian's half width), and fitted to 1/(ρ + aη) + cη. The result is the cells' mean ρ, and the extrapolation is our own. The atoms are at rest, so it leaves out phonons, as well as grain boundaries, surfaces, spin–orbit coupling and localisation beyond the cell.", "structures found by": "Three supercells of different shapes each had 96 Co and 96 Si sites. In each, 23 C atoms were put at random, but at least 2.45 Å apart, on images of one place. That place is the lowest that the learned potential PET-MAD found for a lone one, by relaxing it from 8 holes and points between neighbours. Each cell was shaken and relaxed on PET-MAD, and PBEsol then relaxed its atoms and its cell. The disorder is frozen in, and wasn't annealed. We didn't calculate whether the crystal would hold so much, or would hold it in this form, so a real film may instead have other defects, clusters or a second phase.", "our tests": "We compared about 680 of our results with about 3 defects for each 100 sites, in PBEsol, with the dilute limit by another method and program, which they needn't match exactly. In hosts with ample carriers, about 530 defects with no spin gave a median of 0.99 times that limit, with four fifths between 0.78 and 1.22 times, and all between 0.3 and 2.5. Another 70 weak scatterers, whose limit is under 5 µΩ·cm, gave 0.8 to 2.3 times, and 34 that were run with spin 0.2 to 1.9. In semimetals and other hosts with few carriers, 46 gave 0.1 to 3.3 times. That leaves out the cases that we call unresolved and ten whose guests lay in another place, and no larger amount was compared. The functionals share these errors, so their spread is no bound on them.", "lab check": "This method narrowly passed its lab check on crystals. r²SCAN (or PBEsol, for three with moments) was off by a factor of 1.32 on average, where our limit for passing is 1.35, against the measured residual resistivities of 21 crystals with 2 to 26% of vacancies or solutes. It gave 0.6 to 1.3 times the measured value, but 3.5 times for one nitride whose perfect crystal is unstable. It put in the right order all ten pairs that differ only in amount, and whose measured values differ by over 20%. None had interstitials or exchanged atoms, and none was of NiAl, TiN, Ru, Mo, Rh or Ir.", "doubts": ["Its moments began parallel, and its electrons' spins never flip. Unaligned moments or spin–orbit coupling could raise the value. r²SCAN tends to overestimate metals' moments.", "Some of these results are doubtful; see the notes after them."], "results": {"PBEsol": {"the residual resistivity, in µΩ·cm": 316, "the same from each cell alone, µΩ·cm": [314, 331, 303], "the same from η of 0.2 to 0.6 eV, µΩ·cm": 310, "the same for each spin alone, along the starting moments and against them, as a mean over the cells with spin, µΩ·cm": [630, 630], "the same for the perfect crystal, which should give zero, µΩ·cm": 312.3, "states at the Fermi level, per eV and atom": 0.42, "the perfect crystal's states there": 0.16, "mean and largest size of an atom's moment, μB": [0.0, 0.21], "each cell's net moment and the sum of its atoms' moments' sizes, μB": [[0.8, 0.8], [0.1, 0.1], [0.0, 0.0]]}, "r²SCAN": {"the residual resistivity, in µΩ·cm": 377, "the same from each cell alone, µΩ·cm": [377, 381, 371], "the same from η of 0.2 to 0.6 eV, µΩ·cm": 362, "the same for each spin alone, along the starting moments and against them, as a mean over the cells with spin, µΩ·cm": [690, 830], "the same for the perfect crystal, which should give zero, µΩ·cm": 372.7, "states at the Fermi level, per eV and atom": 0.33, "the perfect crystal's states there": 0.15, "mean and largest size of an atom's moment, μB": [0.06, 0.9], "each cell's net moment and the sum of its atoms' moments' sizes, μB": [[8.0, 12.6], [7.4, 11.1], [10.2, 15.5]]}, "LDA": {"the residual resistivity, in µΩ·cm": 312, "the same from each cell alone, µΩ·cm": [309, 327, 300], "the same from η of 0.2 to 0.6 eV, µΩ·cm": 306, "the same for each spin alone, along the starting moments and against them, as a mean over the cells with spin, µΩ·cm": [620, 620], "the same for the perfect crystal, which should give zero, µΩ·cm": 291.0, "states at the Fermi level, per eV and atom": 0.42, "the perfect crystal's states there": 0.17, "mean and largest size of an atom's moment, μB": [0.0, 0.02], "each cell's net moment and the sum of its atoms' moments' sizes, μB": [[0.0, 0.0], [0.0, 0.0], [0.0, 0.0]]}}, "the methods' range, as % of their mean": 19, "the resistivity over the number of defects for each 100 of all the sites, µΩ·cm": {"PBEsol": 26, "r²SCAN": 31, "LDA": 26}, "each element's rough share of the states at the Fermi level within the atoms' spheres, in PBEsol, %": {"Co": 89, "Si": 7, "C": 4}, "the relaxed cells, in PBEsol": {"density, g/cm³": 6.39, "the perfect crystal's density, g/cm³": 6.85, "swelling over the perfect crystal with as many sites, % by volume (unsure by 0.5 points or more)": 10.6, "a guest's mean number of host atoms within 1.25 times its distance from the second nearest": {"Si": 2.7, "Co": 3.0}, "the largest principal strain of any cell against the perfect crystal, at equal volumes, % (unsure by up to 2 points)": 7.0, "rms move of the atoms from their sites, Å": 0.39, "shortest and typical distance from an atom of the first element to the nearest of the second, Å": {"C–C": [2.42, 2.76], "C–Co": [1.79, 1.91], "C–Si": [1.79, 1.89], "Co–Co": [2.39, 2.59], "Co–Si": [2.15, 2.27], "Si–Si": [2.39, 2.62]}}, "the first cell": {"vectors, Å": [[-0.447, -8.805, -9.191], [0.483, -8.764, 9.153], [-13.889, 0.025, -0.686]], "atoms, Å": [["C", -12.04, -2.19, -2.82], ["C", -4.7, -14.85, -0.27], ["C", -0.21, -6.88, -0.14], ["C", -2.69, -14.87, -2.31], ["C", -4.44, -6.72, -1.22], ["C", -4.24, -9.26, -2.82], ["C", -2.31, -15.09, 1.66], ["C", -4.47, -13.25, -2.81], ["C", -11.77, -15.51, -2.64], ["C", -7.69, -6.17, -6.78], ["C", -2.17, -11.0, -2.47], ["C", -8.9, -13.23, 2.01], ["C", -2.69, -8.97, -4.95], ["C", -0.61, -10.7, -4.94], ["C", -2.67, -12.82, -0.25], ["C", -13.15, -8.86, 6.36], ["C", -0.57, -15.0, -0.41], ["C", -2.21, -4.68, -0.25], ["C", -2.43, -7.93, -0.04], ["C", -6.81, -6.69, -2.57], ["C", -6.87, -11.34, 2.39], ["C", -4.13, -9.03, 1.86], ["C", -11.98, -4.36, -4.94], ["Si", -5.15, -9.31, 3.58], ["Si", -6.33, -12.48, 0.86], ["Si", -8.74, -11.56, 3.01], ["Si", -7.72, -10.3, 0.24], ["Si", -5.42, -5.03, -0.97], ["Si", -6.54, -8.16, -3.71], ["Si", -8.53, -7.36, -1.98], ["Si", -7.83, -5.83, -4.28], ["Si", -5.32, -5.08, 3.4], ["Si", -6.4, -8.1, 1.33], ["Si", -8.44, -7.31, 2.73], ["Si", -7.64, -5.9, 0.49], ["Si", -5.62, -13.74, -1.44], ["Si", -6.0, -8.08, 5.78], ["Si", -8.57, -16.08, -1.96], ["Si", -7.48, -5.93, 4.89], ["Si", -5.02, -9.47, 8.09], ["Si", -6.37, -3.62, -3.29], ["Si", -8.57, -2.86, -1.81], ["Si", -7.44, -10.28, 5.08], ["Si", -5.7, -9.52, -5.88], ["Si", -6.19, -3.74, 1.21], ["Si", -8.8, -11.71, -6.54], ["Si", -7.65, -1.53, 0.38], ["Si", -5.5, -9.47, -1.4], ["Si", -6.51, -12.45, -3.57], ["Si", -8.6, -11.66, -2.07], ["Si", -7.89, -10.29, -4.38], ["Si", -4.9, -13.63, 3.38], ["Si", -6.67, -8.2, -8.06], ["Si", -9.01, -7.42, -6.68], ["Si", -7.74, -14.71, 0.26], ["Si", -0.45, -9.45, 3.71], ["Si", -1.37, -12.49, 1.36], ["Si", -3.56, -11.5, 3.03], ["Si", -2.97, -10.26, 0.89], ["Si", -0.67, -5.38, -1.22], ["Si", -1.24, -8.42, -3.82], ["Si", -3.38, -7.59, -2.45], ["Si", -3.34, -5.89, -4.23], ["Si", -0.8, -5.0, 3.54], ["Si", -1.3, -8.06, 1.48], ["Si", -3.85, -7.3, 2.75], ["Si", -3.23, -6.18, 0.31], ["Si", -0.38, -13.55, -1.53], ["Si", -1.48, -8.12, 5.7], ["Si", -3.71, -7.31, 7.09], ["Si", -2.97, -5.86, 4.91], ["Si", -0.63, -9.63, 8.06], ["Si", -1.89, -3.74, -3.28], ["Si", -4.16, -2.85, -1.91], ["Si", -2.85, -10.27, 5.09], ["Si", -1.03, -9.51, -6.31], ["Si", -1.27, -3.94, 1.29], ["Si", -3.87, -2.91, 2.48], ["Si", -3.16, -1.55, 0.29], ["Si", -0.31, -9.49, -0.59], ["Si", -1.3, -12.17, -3.84], ["Si", -4.1, -11.58, -0.95], ["Si", -3.36, -10.52, -3.98], ["Si", -0.57, -13.88, 3.72], ["Si", -1.96, -8.16, -8.25], ["Si", -4.44, -7.25, -6.8], ["Si", -2.85, -14.66, -0.09], ["Si", -9.94, -9.45, 3.46], ["Si", -10.8, -12.42, 1.04], ["Si", -13.12, -11.54, 2.19], ["Si", -12.09, -10.25, 0.23], ["Si", -9.83, -5.04, -1.01], ["Si", -10.76, -8.0, -3.45], ["Si", -12.65, -7.24, -1.95], ["Si", -12.76, -5.65, -3.83], ["Si", -9.77, -5.13, 3.59], ["Si", -10.63, -8.09, 1.18], ["Si", -12.89, -7.23, 2.49], ["Si", -11.9, -5.84, 0.47], ["Si", -9.86, -13.84, -1.15], ["Si", -10.62, -8.22, 5.67], ["Si", -13.2, -16.29, -1.52], ["Si", -12.24, -6.12, 4.91], ["Si", -9.91, -0.71, -0.9], ["Si", -10.94, -3.77, -3.2], ["Si", -13.24, -2.98, -1.48], ["Si", -12.32, -10.39, 4.7], ["Si", -10.11, -9.48, -5.67], ["Si", -10.56, -3.73, 1.37], ["Si", -13.09, -11.7, -6.37], ["Si", -12.15, -1.58, 0.65], ["Si", -9.86, -9.45, -1.13], ["Si", -10.79, -12.45, -3.4], ["Si", -12.84, -11.57, -2.06], ["Si", -12.12, -10.16, -4.24], ["Si", -10.26, -5.02, -5.49], ["Si", -11.17, -8.08, -7.91], ["Si", -13.32, -7.24, -6.4], ["Si", -12.14, -14.59, 0.29], ["Co", -8.62, -12.58, 0.17], ["Co", -7.59, -9.54, 2.76], ["Co", -5.58, -10.33, 1.47], ["Co", -5.73, -11.42, 3.83], ["Co", -8.73, -8.12, -4.45], ["Co", -7.52, -5.05, -1.91], ["Co", -5.56, -5.79, -3.59], ["Co", -6.33, -7.13, -0.83], ["Co", -8.5, -8.15, 0.28], ["Co", -7.52, -5.06, 2.63], ["Co", -5.32, -5.98, 1.36], ["Co", -6.23, -7.27, 3.57], ["Co", -8.43, -8.21, 4.89], ["Co", -7.74, -13.83, -2.15], ["Co", -5.18, -5.96, 5.6], ["Co", -6.3, -16.0, -1.06], ["Co", -8.76, -3.69, -4.02], ["Co", -7.23, -9.37, 7.23], ["Co", -5.03, -10.24, 5.93], ["Co", -6.37, -2.84, -0.98], ["Co", -8.47, -3.79, 0.37], ["Co", -7.94, -9.46, -6.67], ["Co", -5.3, -1.6, 1.2], ["Co", -6.62, -11.65, -5.77], ["Co", -8.76, -12.58, -4.36], ["Co", -7.7, -9.49, -2.1], ["Co", -5.69, -10.32, -3.68], ["Co", -6.43, -11.58, -1.21], ["Co", -9.02, -8.16, -8.9], ["Co", -7.18, -13.2, 3.0], ["Co", -5.65, -14.6, 1.4], ["Co", -6.5, -7.25, -5.78], ["Co", -4.01, -12.43, 1.14], ["Co", -2.57, -9.41, 2.97], ["Co", -0.6, -10.32, 1.5], ["Co", -1.42, -11.55, 3.78], ["Co", -4.37, -8.06, -4.53], ["Co", -3.29, -4.99, -1.97], ["Co", -1.17, -6.04, -3.36], ["Co", -1.28, -7.77, -1.62], ["Co", -4.44, -8.22, 0.17], ["Co", -3.02, -5.12, 2.51], ["Co", -0.2, -6.07, 1.69], ["Co", -1.59, -7.16, 3.63], ["Co", -3.77, -8.11, 4.91], ["Co", -2.72, -12.95, -2.24], ["Co", -0.73, -5.76, 5.72], ["Co", -1.84, -16.25, -1.25], ["Co", -4.15, -3.75, -4.1], ["Co", -2.79, -9.42, 7.17], ["Co", -0.63, -10.33, 5.89], ["Co", -1.93, -2.96, -1.08], ["Co", -4.01, -3.77, 0.27], ["Co", -3.38, -9.4, -6.79], ["Co", -0.75, -1.77, 0.91], ["Co", -2.21, -11.66, -5.86], ["Co", -4.41, -12.59, -4.52], ["Co", -2.88, -9.67, -1.26], ["Co", -0.34, -10.33, -2.81], ["Co", -1.24, -11.56, -0.79], ["Co", -4.09, -16.99, 0.16], ["Co", -2.62, -13.69, 2.84], ["Co", -0.39, -14.79, 1.64], ["Co", -2.25, -7.29, -5.83], ["Co", -13.02, -12.44, 0.07], ["Co", -12.04, -9.38, 2.38], ["Co", -9.83, -10.32, 1.18], ["Co", -11.02, -11.53, 3.27], ["Co", -13.0, -7.89, -4.16], ["Co", -12.09, -5.0, -1.7], ["Co", -9.84, -5.93, -3.2], ["Co", -10.64, -7.18, -0.97], ["Co", -12.9, -8.13, 0.21], ["Co", -11.92, -5.06, 2.7], ["Co", -9.74, -5.97, 1.37], ["Co", -10.72, -7.26, 3.53], ["Co", -13.08, -8.25, 4.52], ["Co", -11.9, -13.76, -1.99], ["Co", -9.99, -14.83, -3.25], ["Co", -10.87, -15.97, -0.93], ["Co", -13.27, -12.47, 4.21], ["Co", -11.59, -9.51, 7.57], ["Co", -9.63, -10.32, 6.1], ["Co", -10.72, -2.84, -0.73], ["Co", -12.82, -3.74, 0.62], ["Co", -12.25, -9.37, -6.45], ["Co", -10.17, -10.37, -7.82], ["Co", -10.98, -11.66, -5.55], ["Co", -13.03, -12.74, -4.1], ["Co", -11.97, -9.38, -2.04], ["Co", -9.93, -10.29, -3.39], ["Co", -10.76, -11.56, -1.11], ["Co", -13.53, -8.34, -8.47], ["Co", -12.16, -13.73, 2.36], ["Co", -9.9, -14.64, 1.12], ["Co", -11.0, -7.13, -5.65]]}, "notes_on_the_results": {"doubts": ["Above about 300 µΩ·cm, localisation and the functionals' too small gaps matter, so the true value may be far higher.", "The perfect crystal should give zero, but gives 310 µΩ·cm in PBEsol, 370 µΩ·cm in r²SCAN and 290 µΩ·cm in LDA, as the fit can take low transitions between a crystal's own bands for scattering. But these cells' spectrum in PBEsol is flat on average up to 0.3 eV, and each method's value is within 10% of what its lowest 0.05 eV gives with no fit, so the fit probably doesn't err so here.", "The perfect crystal has few or slow carriers, which so few k-points sample poorly, so with few or weak defects the value may be off severalfold.", "In the relaxation up to 14% of a cell's atoms on sites moved by over 0.6 Å, so the lattice has partly rebuilt itself, and the name says only how it began.", "A cell changed its shape by 7%, which a film's surroundings might not allow.", "A relaxation stopped early, with forces of up to 0.37 eV/Å and pressures of up to 0.2 GPa."]}, "run_times": ["relaxations with the learned potential PET-MAD, and not DFT, 5 runs (57 to 215 atoms): 34 to 318 s each on 4 vCPUs (AMD EPYC).", "PBEsol test for moments, in VASP, 4 runs (192 to 215 atoms): 1,492 to 4,632 s each on 32 vCPUs (AMD EPYC).", "PBEsol relaxation, in VASP, 13 runs (192 to 215 atoms): 610 to 19,636 s each on 32 vCPUs (AMD EPYC, Intel Xeon).", "r²SCAN single point with optical matrix elements, in VASP, 6 runs (192 to 215 atoms): 1,441 to 22,275 s each on 32 vCPUs (AMD EPYC, Intel Xeon).", "PBEsol single point with optical matrix elements, in VASP, 6 runs (192 to 215 atoms): 1,118 to 6,819 s each on 32 vCPUs (AMD EPYC, Intel Xeon).", "LDA single point with optical matrix elements, in VASP, 6 runs (192 to 215 atoms): 1,135 to 7,513 s each on 32 vCPUs (AMD EPYC, Intel Xeon)."]}